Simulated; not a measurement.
{"formula": "Ba6Mg7F26", "space_group": "Immm", "property": "Seebeck coefficient against doping and temperature", "of": {"carriers": "electrons"}, "method": {"name": "Boltzmann equation at a constant relaxation time, on r²SCAN's bands with spin–orbit coupling", "program": "The DFT code and BoltzTraP2 26.3.1", "known_error": "In our only tests with gaps over 1 eV in r²SCAN, on three oxides and TiCoSb, whose gaps reach 2.2 eV, it fell short of all 14 measured coefficients, typically by a third. Our checks add no k-points between the lines that a note describes, so a value can occasionally be off by several times what they show, above all where many bands cross near an edge, as in a supercell."}, "notes": ["Each mass is that of one parabolic band with as many electrons and the same conductivity or Seebeck coefficient.", "The values without an axis are for grains of all orientations side by side.", "While one sign of carrier conducts, the coefficient depends on how the relaxation time changes with energy, and not on its length. The second set of values has scattering in proportion to the density of states, which in doped crystals missed measurements by more, nearly always falling short, and sometimes had the wrong sign.", "The highest power factor is sought among the dopings of 10¹⁷ to 10²¹ per cm³ that give the coefficient the carriers' own sign, and leave the Fermi level within 0.5 eV of the gap.", "Doping only moves the Fermi level in the static crystal's bands, which is crude at 10²¹ per cm³. Phonon drag and polarons are left out, and whether the crystal can be so doped or so heated isn't calculated.", "The remaining notes are on the crystal's structure and ground state.", "The gap of a halide in r²SCAN is typically 25 to 35% too narrow, by our tests."], "caution": "Some of these results are doubtful; see the notes after them.", "values": {"net_doping_per_cm3": [1e+18, 1e+19, 1e+20, 1e+21], "seebeck_coefficient_microvolt_per_K": {"300 K": [-409, -218, -71, null], "600 K": [-499, -303, -127, null], "900 K": [-550, -353, -167, null]}, "seebeck_coefficient_with_scattering_by_density_of_states_microvolt_per_K": {"300 K": [-364, -176, -45, null], "600 K": [-450, -256, -87, null], "900 K": [-499, -303, -120, null]}, "seebeck_coefficient_by_axis_microvolt_per_K": {"a": {"300 K": [-409, -217, -71, null], "600 K": [-499, -303, -128, null], "900 K": [-553, -356, -172, null]}, "b": {"300 K": [-408, -217, -70, null], "600 K": [-498, -302, -125, null], "900 K": [-547, -350, -162, null]}, "c": {"300 K": [-409, -218, -71, null], "600 K": [-500, -304, -128, null], "900 K": [-551, -354, -168, null]}}, "conductivity_over_relaxation_time_1e18_per_ohm_m_s": {"300 K": [0.053, 0.53, 5.0, null], "600 K": [0.051, 0.51, 4.9, null], "900 K": [0.049, 0.48, 4.6, null]}, "conductivity_over_relaxation_time_by_axis_1e18_per_ohm_m_s": {"a": {"300 K": [0.051, 0.51, 4.8, null], "600 K": [0.049, 0.49, 4.7, null], "900 K": [0.047, 0.47, 4.5, null]}, "b": {"300 K": [0.053, 0.53, 5.0, null], "600 K": [0.051, 0.5, 4.8, null], "900 K": [0.048, 0.47, 4.5, null]}, "c": {"300 K": [0.056, 0.55, 5.3, null], "600 K": [0.054, 0.54, 5.2, null], "900 K": [0.051, 0.51, 4.9, null]}}, "fermi_level_above_the_conduction_band_bottom_eV": {"300 K": [-0.06, 0.01, 0.14, null], "600 K": [-0.17, -0.04, 0.13, null], "900 K": [-0.31, -0.12, 0.1, null]}, "conductivity_mass_in_electron_masses": {"300 K": [0.53, 0.53, 0.56, null], "600 K": [0.55, 0.55, 0.58, null], "900 K": [0.58, 0.58, 0.61, null]}, "seebeck_mass_in_electron_masses": {"300 K": [0.52, 0.52, 0.52, null], "600 K": [0.52, 0.52, 0.52, null], "900 K": [0.52, 0.52, 0.52, null]}, "highest_power_factor_over_relaxation_time_1e10_W_per_m_K2_s": {"300 K": 3.0, "600 K": 7.9, "900 K": 13}, "doping_at_that_power_factor_per_cm3": {"300 K": 3e+19, "600 K": 8e+19, "900 K": 1e+20}, "seebeck_coefficient_at_that_power_factor_microvolt_per_K": {"300 K": -134, "600 K": -140, "900 K": -153}, "gap_of_these_bands_eV": 8.06}, "structure": {"cell": {"a": 5.834, "b": 12.132, "c": 15.038}, "sites": [["Ba", "4i", 0, 0, 0.1468], ["Ba", "8l", 0, 0.2395, 0.351], ["Mg", "2b", 0, 0.5, 0.5], ["Mg", "4f", 0.2532, 0.5, 0], ["Mg", "4g", 0, 0.2323, 0], ["Mg", "4j", 0.5, 0, 0.2789], ["F", "4i", 0, 0, 0.4113], ["F", "4j", 0.5, 0, 0.1303], ["F", "4j", 0.5, 0, 0.4108], ["F", "8l", 0, 0.2193, 0.1274], ["F", "8n", 0.2507, 0.1123, 0], ["F", "8n", 0.2562, 0.3367, 0], ["F", "16o", 0.2322, 0.3865, 0.2421]], "relaxed_in": "r²SCAN", "starting_structure": "a calculated one from the Materials Project"}, "ground_state": {"method": "r²SCAN", "program": "dft", "energy_above_hull_meV_per_atom": 1, "magnetic_order": "none"}, "notes_on_the_results": {"notes": ["The bands have a gap of 8.06 eV, against a gap of 8.07 eV without spin–orbit coupling.", "Within 0.3 eV of their bottom, the conduction bands have minima at Γ (one valley).", "The sums count the calculated bands' states within 1.2 eV of the band edges, with BoltzTraP2's limit on the Fermi function's argument (fd._FD_XMAX) set to 60. For the second set, our script finds the mean squared velocity at each energy in bins of 0.005 meV, on up to eight randomly shifted k-meshes.", "BoltzTraP2 interpolated the bands from 221 k-points that symmetry leaves distinct, and misses further points near the edges by about 1 meV. The crystal's lattice planes lie up to 9.4 Å apart, so each k-point near a band edge was put on a line of 12 across the zone, at right angles to those planes. As a check, the sums were repeated with lines of half as many, with other random shifts. That changes the given tables of Seebeck coefficients and conductivities by 1% or less, with a coefficient's size taken as at least 86 μV/K and at most 500.", "A null Seebeck coefficient at one doping is where the Fermi level would lie over 0.5 eV beyond the gap, which wasn't calculated."]}, "run_times": {"this_property": ["r²SCAN+SOC single point with band energies, 3 runs (39 atoms, 24 k-points): from 38 s (bands at 13 k-points) to 95 s (bands at 53 k-points) on 16 vCPUs, summing to 2.9 min.", "r²SCAN+SOC single point with band energies, 2 runs (39 atoms, 24 k-points): 4.5 min (bands at 86 k-points) and 11 min (bands at 87 k-points) on 16 vCPUs (Intel Xeon).", "BoltzTraP2, band interpolation and Boltzmann transport, 2 runs (39 atoms, 45 bands): 35 s (221 irreducible k-points) and 36 s (132 irreducible k-points) on 4 vCPUs (AMD EPYC).", "BoltzTraP2, band interpolation and search for valleys (39 atoms, 45 bands, 54 irreducible k-points): 3 s on 4 vCPUs (AMD EPYC).", "Together these used 5.0 vCPU-hours."]}}